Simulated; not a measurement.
{"formula": "PbAs2Se4", "space_group": "R-3m", "property": "relaxed structure and formation energy", "method": {"name": "r²SCAN+rVV10", "program": "dft", "known_error": "On layered crystals in our tests, it missed measured formation enthalpies by 0.08 eV per atom and volumes by 1.9% on average. Its competing phases and elements may have used any of our builds. Put on one zero, their energies agreed within 0.13 meV per atom in nine of ten, but about one magnetic run in fifty ended in another state."}, "notes": ["A learned potential took the relaxation's first steps, and DFT finished it. No distortion of lower symmetry was looked for, except any that an order of spins or orbitals brings, so the crystal may be unstable against one.", "The values with spin–orbit coupling rest on a further run, with no atom moved. All the others leave it out. In our tests on four compounds of Pb, formation energies lay 0.12 eV per atom below measured enthalpies on average without the coupling, and 0.03 below with it.", "The hull is built from a list of measured and predicted phases of these elements, in the same method. Most of those were relaxed by a learned potential and then loosely by DFT, which in a few left the potential's cell as it was.", "Without spin–orbit coupling, which lowers free atoms of Tl, Pb, Bi and Po, the cohesive energy is too high.", "A label such as Se1 counts that element's sites, in the structure's order.", "The formation energy is relative to fcc Pb, grey As and trigonal Se.", "Our list of phases has no other structure of this formula, so none was compared."], "caution": "Some of these results are doubtful; see the notes after them.", "values": {"formation_energy_eV_per_atom": -0.219, "energy_above_hull_meV_per_atom": 70, "cohesive_energy_eV_per_atom": 3.08, "band_gap_eV": 0.62, "gap_is_direct": true, "least_direct_gap_eV": 0.62, "density_g_per_cm3": 6.51, "volume_Å3_per_atom": 24.51, "magnetic_order": "none", "formation_energy_with_spin_orbit_eV_per_atom": -0.192, "band_gap_with_spin_orbit_eV": 0.52, "least_direct_gap_with_spin_orbit_eV": 0.52, "dimensions_of_bonding": 2, "is_polar": false, "nearest_neighbours_Å": {"As–Se": 2.64, "Pb–Se": 3.01}, "neighbours": {"Pb": "6 Se at 3.01 Å [PbSe₆ octahedron, angles 81 to 99°]", "As": "6 Se (3 at 2.64 and 3 at 2.83 Å) [AsSe₆ octahedron, angles 87 to 95°]", "Se1": "3 As at 2.64 Å", "Se2": "3 As at 2.83 Å and 3 Pb at 3.01 Å"}, "shortest_distances_of_other_pairs_Å": {"Pb–Pb": 3.91}, "lowest_mixture_of_other_formulas": [{"formula": "As2Se3", "space_group": "P2_1/c", "share_of_atoms": 0.714, "formation_energy_eV_per_atom": -0.137, "structure_is_from": "the Materials Project"}, {"formula": "PbSe", "space_group": "Fm-3m", "share_of_atoms": 0.286, "formation_energy_eV_per_atom": -0.669, "structure_is_from": "the Materials Project"}], "energy_above_that_mixture_meV_per_atom": 70}, "structure": {"cell": {"a": 3.906, "c": 38.948}, "sites": [["Pb", "3a", 0, 0, 0], ["As", "6c", 0, 0, 0.4282], ["Se", "6c", 0, 0, 0.1301], ["Se", "6c", 0, 0, 0.2823]], "relaxed_in": "r²SCAN+rVV10", "before_relaxation": {"source": "a calculated one from the Alexandria database", "space_group": "R-3m", "cell": {"a": 3.948, "c": 40.614}, "sites": [["Pb", "3a", 0, 0, 0], ["As", "6c", 0, 0, 0.4252], ["Se", "6c", 0, 0, 0.1259], ["Se", "6c", 0, 0, 0.2836]]}}, "notes_on_the_results": {"notes": ["With a gap as narrow as this crystal's, r²SCAN+rVV10 can put the wrong valley lowest, as it does in Ge.", "Through its 6 Se, Pb shares edges with 6 Pb and 6 As, and corners with 6 As. Through its 6 Se, As shares edges with 3 Pb and 6 As, and corners with 3 Pb.", "The strongest bonds, judged by their lengths, form layers, and the shortest contact between those is Se–Se at 3.63 Å.", "No moments survive from a start with parallel spins.", "The band gap is direct, at the zone-boundary point k = (0, 0, 1.5). Here k is in the reciprocal axes of the conventional cell.", "Spin–orbit coupling changes the gap by at most a third, and on average narrows the direct gaps by under a third of the least one, so the bands are taken not to be inverted by it.", "Spin–orbit coupling narrows the gap in r²SCAN+rVV10 little, if at all. In our tests on such compounds of Pb, Bi or Po, that gap was typically 20 to 30% narrower than HSE06's, which may itself be too wide."]}, "run_times": {"relaxation_and_ground_state": ["r²SCAN+rVV10 single point, 2 runs (7 atoms): 5 s (100 k-points) and 7 s (64 k-points, spin-polarised) on 4 vCPUs (Intel Xeon).", "r²SCAN+rVV10 relaxation (7 atoms, 121 k-points, 7 steps): 14 s on 4 vCPUs (Intel Xeon).", "r²SCAN+rVV10 relaxation (7 atoms, 256 k-points, 6 steps): 8 s on 16 vCPUs (Intel Xeon).", "r²SCAN+rVV10 single point with band energies, 2 runs (7 atoms, 128 k-points): 6 s (bands at 14 k-points) and 11 s (bands at 89 k-points) on 4 vCPUs (Intel Xeon).", "r²SCAN+rVV10+SOC single point with band energies, 2 runs (7 atoms, 100 k-points): 5 s (bands at 7 k-points) and 6 s (with a search for the band edges over many further k-points) on 16 vCPUs (Intel Xeon).", "Together these used 7.9 vCPU-minutes."]}}